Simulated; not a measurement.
{"formula": "K3AlO3", "space_group": "C2/m", "property": "dielectric response", "method": {"name": "r²SCAN perturbation theory, at 0 K", "program": "dft", "known_error": "In our tests against measurements, in r²SCAN, electronic permittivities of main-group and closed-shell compounds were typically 4% too high (65 crystals), and static ones under 20 were 4% off (85, mostly measured at room temperature)."}, "notes": ["The indices and the reflectance, at normal incidence, hold well below the gap and above the vibrations, and the polarisability is by Clausius and Mossotti's relation. A single permittivity is a mean over directions, and the single index and the reflectance follow from the mean electronic permittivity. The principal indices are listed lowest first, and the birefringence is their spread.", "Tensors have x along a and y in the plane of a and b, and a Born tensor is that of the atom at its site's listed position, with a row for each direction of the field. An element's sites are numbered in the structure's order.", "The listed frequencies are harmonic, at Γ and transverse, with each degenerate set given once. Stability away from Γ wasn't calculated.", "The remaining notes are on the crystal's structure and ground state.", "The gap in r²SCAN is typically 20 to 30% too narrow, by our tests."], "caution": "The crystal's structure or ground state is in some doubt; see the notes after the results.", "values": {"static_permittivity": 7.85, "electronic_permittivity": 2.6, "ionic_permittivity": 5.25, "refractive_index": 1.61, "principal_refractive_indices": [1.6, 1.612, 1.622], "birefringence": 0.022, "reflectance_below_the_gap": 0.055, "electronic_polarisability_Å3_per_formula_unit": 9.96, "static_permittivity_tensor": [[6.82, 0, 0.18], [0, 9.38, 0], [0.18, 0, 7.34]], "electronic_permittivity_tensor": [[2.59, 0, 0.04], [0, 2.6, 0], [0.04, 0, 2.6]], "born_charges_e": [{"site": "K1", "mean": 1.14, "tensor": [[1.08, 0, -0.02], [0, 1.16, 0], [-0.03, 0, 1.17]]}, {"site": "K2", "mean": 1.1, "tensor": [[1.14, 0, -0.02], [0, 1.12, 0], [-0.01, 0, 1.04]]}, {"site": "K3", "mean": 1.12, "tensor": [[1.22, 0, -0.04], [0, 1.01, 0], [-0.03, 0, 1.13]]}, {"site": "Al", "mean": 2.1, "tensor": [[2.05, 0, 0.49], [0, 2.13, 0], [0.51, 0, 2.13]]}, {"site": "O1", "mean": -1.81, "tensor": [[-2.02, 0, 0.02], [0, -1.4, 0], [-0.04, 0, -2.02]]}, {"site": "O2", "mean": -1.82, "tensor": [[-1.74, -0.16, -0.21], [-0.18, -2.01, -0.15], [-0.2, -0.15, -1.72]]}], "infrared_active_frequencies_cm-1": [87, 105, 114, 126, 135, 159, 173, 187, 211, 226, 239, 339, 354, 433, 614, 634, 692, 748], "permittivity_that_each_adds": [0.08, 1.56, 0.28, 0.08, 0.45, 0.08, 0.43, 0.53, 0.68, 0.33, 0.04, 0.06, 0.14, 0.03, 0.08, 0.12, 0.15, 0.14], "other_optical_frequencies_cm-1": [67, 86, 101, 118, 127, 127, 132, 163, 180, 181, 200, 233, 271, 317, 325, 400, 483, 523, 659, 740, 760], "highest_polar_longitudinal_frequency_cm-1": 810}, "structure": {"cell": {"a": 6.977, "b": 10.969, "c": 6.433, "beta": 102.7}, "sites": [["K", "4g", 0, 0.1952, 0], ["K", "4h", 0, 0.2659, 0.5], ["K", "4i", 0.3718, 0, 0.1472], ["Al", "4i", 0.1623, 0, 0.6455], ["O", "4i", 0.0993, 0, 0.3541], ["O", "8j", 0.2171, 0.3687, 0.2378]], "relaxed_in": "r²SCAN", "starting_structure": "a calculated one from the Materials Project"}, "ground_state": {"method": "r²SCAN", "program": "dft", "energy_above_hull_meV_per_atom": 0, "magnetic_order": "none"}, "notes_on_the_results": {"notes": ["Of the 5.25 that the ions add to the mean permittivity, 1.56 comes from the vibration at 105 cm⁻¹ (kinetic energy 51% K, 36% O and 13% Al), 0.68 from that at 211 cm⁻¹ (55% K, 32% O and 12% Al) and 0.53 from that at 187 cm⁻¹ (76% K and 19% O). The polar vibrations' mean frequency, weighted by what each adds and taken over inverse squares, is 144 cm⁻¹.", "The lowest optical vibration's kinetic energy is 93% K, and the highest one's 53% O and 47% Al.", "The structure's symmetry forbids piezoelectricity.", "The remaining notes are on the crystal's structure and ground state.", "Learned potentials relaxed some other structures of this formula and put them higher, and DFT didn't calculate them, so one may still be lower."]}, "run_times": {"this_property": ["r²SCAN DFPT Γ-point phonons, permittivity and Born charges with their ground state (14 atoms, 48 k-points, further k-points of its own for the field's response): 27 s on 16 vCPUs (AMD EPYC)."]}}